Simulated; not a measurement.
{"property": "core-level binding energies and their shifts (XPS)", "surface": "TiN(111), with a full layer of NH in the places of the next N", "species": "OH (hydroxyl radical), adsorbed whole. Its O is bonded to 1 Ti of the surface. Within the slab 3 Ti–N bonds opened.", "structure_from": "r²SCAN+rVV10 in our DFT code relaxed it, after a search with a learned potential. It's the lowest structure found in which the adsorbate stays whole, and its reactions, which may lead lower, weren't searched for. In that functional it lies at -2.94 eV from the clean slab and the free adsorbate.", "series": ["Core levels after adsorption of OHx on TiN(111), with a full layer of NH in the places of the next N, changing the number of H", "Core levels after adsorption of the radicals CH3, NH2, OH and F on TiN(111), with a full layer of NH in the places of the next N, changing the element", "Core levels after adsorption of OH on NHx-ended nitrides, changing the nitride", "Core levels after adsorption of OH on TiN(111), changing how the surface is ended"], "slab": "The slab was cut from the bulk crystal, with 7 atomic layers, of which 4 are Ti. The lowest 3 are held at the bulk's places. A held layer of O covers its back. Here its cell has 48 Ti, 48 N, 13 H and 13 O in all, on 0.93 nm², which makes 1.08 of the added species per nm². The full, ordered layer is an idealised ending.", "definition": "A binding energy is the energy that takes one electron out of that atom's core shell, with the other electrons relaxed and the nuclei held, as in the main line of an X-ray photoelectron spectrum (XPS). It counts from the Fermi level. For a shift from a gas, the clean face's work function is added. A shift is this line less the other, so that a positive one is a higher binding energy. Its initial-state part is the change in the depth of the shell's Kohn–Sham level without a hole, and its final-state part is the rest, which is negative where the hole is better screened. Satellites, multiplets and vibrations are left out.", "method": "Plane-wave PAW DFT in VASP 6.6.1, in r²SCAN, RPBE and PBEsol, all on that one structure, with a cutoff of 450 eV, real-space projectors, Gaussian smearing of 0.15 eV, a shifted 3×3 mesh, and the Coulomb kernel cut off across the vacuum. The PAW files are Ti_sv, N_GW, H and O. Each energy is the difference of two self-consistent total energies, with and without the hole (ΔSCF). The hole is spherical and has no spin, and the rest of the core is frozen. The runs have no spin. The electron goes to the Fermi level. Our own classical correction, for a charge and its mirror image with the calculated dipole, takes out the repulsion of the hole's periodic images. Charges are Bader's, from critic2, and count the hole's own. They're only a rough guide to a shift, since a hole makes its atom's basin swell, and the border between two atoms of one element moves easily. So a species' gain of Bader electrons overstates what the hole draws from the slab, most of all where its atom is bonded to the surface. A bond here is a distance within about 0.4 Å of the sum of two covalent radii.", "scale": "The calculation gives only differences, so each functional is made to match one measured line of each element, which no shift depends on: O 1s at 539.9 eV in H2O gas (as given by Ozaki et al., 2016); Ti 2p3/2 at 453.8 eV from the Fermi level in titanium (as given by the X-Ray Data Booklet); N 1s at 405.52 eV in NH3 gas (as given by Jana and Herbert, 2023).", "known_errors": "Our lab check was on faces of metals, clean and with atoms or small molecules. r²SCAN missed 19 measured shifts of the substrate's own top atoms by 0.07 eV on average, or 20% of their mean size (RPBE by 0.06 eV and PBEsol by 0.06 eV), and by 0.1 at most, and had the right sign in 15 of the 15 of 0.2 eV or more. It missed 34 binding energies by 0.20 eV on average, or 0.05% (RPBE by 0.26 eV and PBEsol by 0.27 eV), and by 0.7 at most. In a change of those from one species or surface to another it missed by 0.29 eV, or 23% of the changes' mean size. That met our own marks. It had no case like this one, with such a species on this sort of substrate, so these values' errors may be larger. The scale of Ti is set in a metallic crystal, and carries over to other materials less well. On such scales r²SCAN's binding energies of gases were off from measurements by -0.1 to +0.1 eV for Sn, -1.2 to -0.3 eV for Ti, -1.1 to -0.3 eV for Cr, +0.3 to +0.4 eV for Fe and +0.2 to +0.9 eV for Co (at most 0.3%), and no other element was tested. A distance between such a line and another element's has that error too, and shifts between like compounds should be surer. On the molecules by which we chose the PAW files, r²SCAN's shifts differed on average from those of all-electron PySCF, whose whole core relaxes, by 0.03 eV for O (2%; 8 molecules; 0.05 eV in the final-state part alone), 0.09 eV for Ti (3%; 3 molecules; 0.10 eV in the final-state part alone) and 0.04 eV for N (1%; 8 molecules; 0.02 eV in the final-state part alone). In tests on Al, Cu or Ru, a line moved by 0.02 eV on average and 0.07 at most with the holes twice as far apart, at the same coverage (6 holes, in PBEsol); by 0.01 eV on average and 0.02 at most with a finer k-mesh (6 holes, in PBEsol); by 0.04 eV on average and 0.14 at most with a cutoff of 600 eV and exact projectors (6 holes, in r²SCAN). At the top of a tall species the holes' distance moved one by 0.11 eV. No thicker slab of a metal was tested. No shift of a surface species from a free molecule was checked against measurements, and such a one also has the error of the face's vacuum level. The lines are for this coverage, and include the field of the species in the other cells. In three PBEsol tests outside metals, a quarter of the coverage moved a line by 0.14 to 0.37 eV, or 14 to 27% of the species' change to the vacuum level. A line also depends on its structure: bonds 0.02 Å shorter moved one molecule's Hf 4f by 0.22 eV.", "substrate": {"about": "Its own lines are of a hole in a supercell of 128 atoms of the bulk crystal, at the slab's calculated lattice. The scales' crystals have lattices of their own, so even a pure metal's line can differ a little from the one that sets its scale.", "binding_energy_eV": {"Ti 2p3/2": {"r²SCAN": 454.73, "RPBE": 454.75, "PBEsol": 454.76}, "N 1s": {"r²SCAN": 397.22, "RPBE": 397.22, "PBEsol": 397.43}}, "clean_face's_work_function_eV": {"r²SCAN": 2.43, "RPBE": 2.39, "PBEsol": 2.54}, "work_function_with_the_species_in_r²SCAN_eV": 2.47}, "lines": [{"line": "O 1s", "atom": "O1", "which_is": "O in OH, bonded to H, and to Ti of the surface", "atoms_like_it_with_itself": 1, "bond_lengths_ang": {"H": [0.96], "surface Ti": [1.82]}, "height_over_the_clean_face's_outermost_heavy_atom_ang": 2.5, "binding_energy_eV": {"r²SCAN": 532.46, "RPBE": 532.2, "PBEsol": 532.34}, "shifts": [{"from": "free H2O's O bonded to 2 H", "eV": {"r²SCAN": -5.01, "RPBE": -5.31, "PBEsol": -5.02}, "initial-state_part_in_r²SCAN_eV": -0.89, "final-state_part_in_r²SCAN_eV": -4.12}], "in_r²SCAN": {"bader_charge_without_and_with_the_hole_e": [-1.24, -0.84], "species'_gain_of_bader_electrons_with_the_hole": 0.68, "correction_for_the_hole's_images_already_included_eV": 0.0}}, {"line": "Ti 2p3/2", "atom": "Ti2", "which_is": "surface Ti bonded to 3 N, and to O of the species", "atoms_like_it_with_itself": 1, "bond_lengths_ang": {"N": [1.91, 1.91, 1.91], "species O": [1.82]}, "height_over_the_clean_face's_outermost_heavy_atom_ang": 0.7, "binding_energy_eV": {"r²SCAN": 455.8, "RPBE": 455.67, "PBEsol": 455.62}, "shifts": [{"from": "the substrate's own line", "eV": {"r²SCAN": 1.08, "RPBE": 0.92, "PBEsol": 0.86}, "initial-state_part_in_r²SCAN_eV": 0.64, "final-state_part_in_r²SCAN_eV": 0.44}], "in_r²SCAN": {"bader_charge_without_and_with_the_hole_e": [2.11, 1.77], "correction_for_the_hole's_images_already_included_eV": 0.0}}], "agreement_of_the_functionals": {"shifts_whose_sign_they_agree_on": 2, "shifts_whose_sign_they_disagree_on": 0, "their_mean_span": "0.26 eV, or 8% of the shifts' mean size"}, "clean_face's_top_atoms'_binding_energies_in_r²SCAN_eV": ["Ti bonded to 6 N, 1.1 Å deep: 454.92", "Ti bonded to 6 N, 3.5 Å deep: 454.71"], "structure": {"about": "In Å, with z along the outward normal. The atoms with lines are numbered, and the rest of the species and the slab's nearest atoms follow.", "cell_ang": [[10.347, 0.0, 0.0], [-5.174, 8.961, 0.0], [0.0, 0.0, 23.0]], "atoms": ["O1 0.00 0.00 0.00", "Ti2 -0.05 0.00 -1.82", "H -0.67 0.06 0.68", "N 1.78 0.00 -2.38", "N -0.97 -1.58 -2.38", "N -0.97 1.58 -2.38", "H 2.38 0.00 -1.56", "H -1.27 -2.12 -1.57", "H -1.28 2.13 -1.57", "H 1.67 2.97 -1.54", "H 1.66 -2.98 -1.54", "Ti -0.02 2.96 -3.66", "Ti 2.50 -1.50 -3.66", "Ti 2.50 1.51 -3.66", "Ti -0.02 -2.96 -3.66", "H -3.51 -0.01 -1.54", "Ti -2.63 -1.45 -3.66", "Ti -2.63 1.46 -3.66", "N 0.82 1.52 -4.87", "N 0.83 -1.52 -4.87", "N -1.81 0.00 -4.87", "N 1.68 3.00 -2.55", "N -3.51 0.00 -2.55", "N 1.68 -3.00 -2.55"]}, "run_times": ["the ground state of a slab in VASP, in PBEsol and then RPBE and then r²SCAN (122 atoms): 1,895 s on 16 vCPUs (Intel Xeon).", "a core hole of a slab in VASP, in PBEsol and then RPBE and then r²SCAN, 2 runs (122 atoms): 2,552 to 3,313 s each on 16 vCPUs (Intel Xeon)."]}